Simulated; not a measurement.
{"formula": "Ta4AlC3", "space_group": "P6_3/mmc", "property": "the optical frequencies, with the atoms that move in each", "method": {"name": "lattice dynamics at Γ, starting from the crystal as relaxed in BEEF-vdW", "program": "VASP 6.6.1", "run_in": "BEEF-vdW", "as_run": ["VASP calculated the vibrations at Γ from displacements in BEEF-vdW, for the relaxed crystal."], "in_general": "The harmonic frequencies at the zone centre of the primitive cell are calculated in the ground state's own method and magnetic order, for a metal or an insulator. They leave out the longitudinal shift, anharmonicity and the rest of the zone, so they can't show that a crystal is stable. Against 15 or more crystals' measurements, r²SCAN's and HSE06's highest frequency was typically 2 or 3% off, more if soft. Our DFT code gives the force constants, or VASP the forces on displaced atoms, from which our own scripts take them. The scripts impose the crystal's symmetry and the acoustic sum rule, and find the modes.", "caveats": ["Two forms have this group. This is β, with some Ta in trigonal prisms of C, and α is calculated apart."]}, "notes": ["VASP calculated the vibrations at Γ from displacements in BEEF-vdW, for the relaxed crystal."], "values": {"lowest_optical_vibration_at_Γ_in_cm⁻¹": 41, "highest_vibration_at_Γ_without_the_longitudinal_shift_in_cm⁻¹": 703}, "structure": {"cell": {"a": 3.099, "c": 24.718}, "sites": [["Ta", "4f", "1/3", "2/3", 0.0547], ["Ta", "4f", "1/3", "2/3", 0.6593], ["Al", "2c", "1/3", "2/3", 0.25], ["C", "2a", 0, 0, 0], ["C", "4e", 0, 0, 0.1102]], "relaxed_in": "BEEF-vdW", "starting_structure": "a calculated one from the Materials Project"}, "notes_on_the_results": {"notes": ["Optical vibrations at Γ in cm⁻¹, each with the element that has the largest share of its kinetic energy: 41 (×2, 95% Ta), 45 (×2, 92% Ta), 61 (95% Ta), 70 (×2, 97% Ta), 94 (92% Ta), 95 (×2, 95% Ta), 103 (×2, 99% Ta), 123 (×2, 98% Ta), 126 (98% Ta), 127 (×2, 100% Ta), 161 (96% Ta), 178 (99% Ta), 183 (×2, 93% Al), 183 (×2, 93% Al), 199 (99% Ta), 204 (100% Ta), 341 (93% Al), 344 (93% Al), 547 (95% C), 551 (95% C), 551 (×2, 96% C), 552 (×2, 96% C), 616 (×2, 98% C), 616 (×2, 98% C), 627 (×2, 97% C), 628 (×2, 97% C), 639 (98% C), 640 (98% C), 702 (99% C), 703 (99% C).", "Each element's frequency in cm⁻¹, if one of its atoms moved in every primitive cell, all in step, with the other atoms held, as a root mean square over sites and directions: Ta 143, Al 241 and C 603. That leaves out the forces between an atom and its own copies, the nearest 3.1 Å away, so an atom that moved alone could be far faster. The root mean square of all the frequencies at Γ, with the three acoustic ones as zero, is 392 cm⁻¹."]}, "run_times": {"this_calculation": ["VASP, BEEF-vdW forces in one displaced cell for Γ phonons, 12 runs (16 atoms, 512 k-points): 6.7 to 36 min each on 16 vCPUs (AMD EPYC), summing to 3.6 h."]}}